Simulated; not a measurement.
{"formula": "SrWON2", "space_group": "P1", "property": "point defect", "of": {"defect": "C on N's site", "site": ["N", "1a", 0.9972, 0.029, 0.4967]}, "method": {"name": "HSE06 supercell at one k-point, with the atoms held where r²SCAN left them after a search in PBEsol, and corrected for its size", "program": "VASP 6.6.1, with our DFT code for the band gap and the permittivities, and pydefect 0.10.1 for the correction"}, "notes": ["Only the nearest neighbours are listed, so longer bonds may be left out."], "caution": "Some of these results are doubtful; see the notes after them.", "values": {"host_band_gap_eV": 1.41, "stable_charges": [1, 0, -1], "transition_levels": [{"charges": "+1/0", "above_valence_band_eV": 0.0, "below_conduction_band_eV": 1.41}, {"charges": "0/-1", "above_valence_band_eV": 0.69, "below_conduction_band_eV": 0.72}]}, "structure": {"cell": {"a": 5.613, "b": 5.664, "c": 9.802, "alpha": 74.53, "beta": 73.71, "gamma": 60.72}, "sites": [["Sr", "1a", 0, 0, 0], ["Sr", "1a", 0.2345, 0.2729, 0.2445], ["Sr", "1a", 0.4874, 0.5349, 0.4836], ["Sr", "1a", 0.7432, 0.7678, 0.7451], ["W", "1a", 0.1028, 0.1576, 0.6115], ["W", "1a", 0.386, 0.3946, 0.8575], ["W", "1a", 0.6352, 0.6164, 0.1075], ["W", "1a", 0.8409, 0.9211, 0.3731], ["O", "1a", 0.2469, 0.7507, 0.2658], ["O", "1a", 0.2693, 0.1867, 0.7797], ["O", "1a", 0.4949, 0.0039, 0.036], ["O", "1a", 0.773, 0.7159, 0.2675], ["N", "1a", 0.0091, 0.5044, 0.5214], ["N", "1a", 0.2609, 0.7146, 0.7431], ["N", "1a", 0.4762, 0.5272, 0.0013], ["N", "1a", 0.5114, 1.0057, 0.5053], ["N", "1a", 0.7396, 0.2472, 0.2466], ["N", "1a", 0.7596, 0.2258, 0.7665], ["N", "1a", 0.9836, 0.507, 1.0007], ["N", "1a", 0.9972, 0.029, 0.4967]], "relaxed_in": "r²SCAN", "starting_structure": "a calculated one from the Open Quantum Materials Database"}, "ground_state": {"method": "r²SCAN", "program": "our DFT code", "energy_above_hull_meV_per_atom": 0, "magnetic_order": "none"}, "notes_on_the_results": {"notes": ["Charges from +1 to −1 were calculated, in a supercell of 60 atoms whose images lie 9.7 Å apart. There, at one mean-value k-point, away from Γ, VASP relaxed ten defect structures with PBEsol, and then, with r²SCAN, the best at each charge that the defect held. A relaxation stops, often at its first step in the second functional, once it is predicted to gain under 4 meV more in the first or 8 meV in the second, and that gain is counted. One that runs out of steps may have up to 50 meV left. The size correction (after Kumagai and Oba) uses a static permittivity of 26 to 74 by axis. Of three sites it is on the one that is lowest at a charge of −1, by 0.13 and 0.18 eV in PBEsol. Its other charges were started only there, and on another site its levels may differ. Of the eight sites that N has, only three were calculated.", "VASP then ran HSE06 on three of the defect's structures and on the perfect cell, with the atoms held. Those are the states that were stable in r²SCAN or might become so, and the hybrid hasn't tested any other charge. The valence-band top is the perfect cell's highest level, moved by r²SCAN's step from its k-point to the true top, and the gap of 1.4 eV is HSE06's by our DFT code. These values leave out spin–orbit coupling, which narrows the ground state's gap by 0.02 eV.", "As the Fermi level rises through the gap, the defect's charge goes from +1 to 0, then −1. (+1/0) lies 0.00 eV above the valence-band top and 1.41 eV below the conduction-band bottom. (0/−1) lies 0.69 eV above the valence-band top and 0.72 eV below the conduction-band bottom.", "Counting from the valence-band top, the study from r²SCAN's energies, in the same gap, has (+1/0) at 0.12 eV; (0/−1) at 0.70 eV.", "At a charge of −1, it has 2 W at 1.88 to 1.98 Å, where N had 2 W at 1.84 to 2.03 Å. At a charge of 0, with one unpaired electron and 59% of the atoms' spin on one C, one N and one W, it has 2 W at 1.91 to 2.06 Å, where N had 2 W at 1.84 to 2.03 Å. At a charge of +1, it has 2 W at 1.93 to 2.06 Å, where N had 2 W at 1.84 to 2.03 Å.", "The level (+1/0) lies so near the valence-band top that the charge +1 may not be stable.", "The remaining notes are on the crystal's structure and ground state.", "At its size, the gap in r²SCAN is typically 20 to 40% too narrow, by our tests, and can be under half the real one."], "on_the_method": {"known_error": "Only two deep acceptors' levels were checked, which were 0.06 and 0.13 eV deeper than measured."}}, "run_times": {"this_property": ["Our DFT code, r²SCAN single point (20 atoms, 32 k-points): 16 s on 4 vCPUs (AMD EPYC).", "Our DFT code, HSE06 single point with band energies (20 atoms, 75 k-points, bands at 1 k-point): 3.2 min on 32 vCPUs (AMD EPYC).", "Our DFT code, r²SCAN single point with band energies (20 atoms, 75 k-points, bands at 4 k-points): 12 s on 16 vCPUs (AMD EPYC).", "Our DFT code, r²SCAN DFPT Γ-point phonons, permittivity and Born charges with their ground state (20 atoms, 108 k-points, further k-points of its own for the field's response): 4.7 min on 16 vCPUs (AMD EPYC).", "pydefect, finite-size charge corrections, 13 runs: 2 s each on 4 vCPUs (Intel Xeon), summing to 26 s.", "Its runs, timed or not, include those on the perfect crystal, and the semilocal search for the defect's structures."]}}